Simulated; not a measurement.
{"formula": "VNi5Pt2", "space_group": "Pbam", "property": "orbital make-up of the electronic states", "method": {"name": "r²SCAN, with Löwdin's projections of the states", "program": "our DFT code", "known_error": "In our tests on 61 crystals, our DFT code and VASP agreed within 0.05 eV on a centre and 1 point on a share nine times in ten, but another choice of orbitals often changes a share by 10 to 60% of itself, and typically moves a centre by 0.1 eV, or by 0.3 for an early metal's d and 0.7 for a metal's p."}, "notes": ["Our DFT code projects the states on free atoms' orbitals, made orthogonal by Löwdin's method, and our own script averages over energy, so counts and shares are approximate.", "A shell's centre is the mean energy of the middle 80% of its filled states, over all its element's atoms, and its marks are the means around their 10% and 90% points. Its count includes its share of the bonds, so a formally empty shell has one too.", "Energies are from the Fermi level, and states are counted down to −12 eV, or −17 for V 3d. A shell may have gaps between its marks, so its centre is a mean and needn't be a level. Weight in a distant band can pull a mark far out, and the centre too.", "Densities of states are of both spins, and are converged to about 5%, except beside narrow peaks and in dips. Those at the Fermi level are averaged over about 0.1 eV, so beside a steep edge they take in its tail.", "The rest of the states lies in shells that aren't named, such as most elements' outer s, or in no orbital, as between the atoms. Most metals' empty p shells aren't projected on, so their neighbours' counts and shares take in part of that weight.", "These states are calculated without spin–orbit coupling, which would split Pt 5d.", "The remaining notes are on the crystal's structure and ground state.", "r²SCAN can give a metal moments that are too large, or that the real one lacks, and can choose the wrong order."], "values": {"filled_shells": {"V 3d": {"electrons_per_atom": 3.9, "centre_eV": -2.74, "lower_mark_eV": -5.6, "upper_mark_eV": -0.5}, "Ni 3d": {"electrons_per_atom": 8.8, "centre_eV": -2.08, "lower_mark_eV": -4.3, "upper_mark_eV": -0.7}, "Pt 5d": {"electrons_per_atom": 9.0, "centre_eV": -4.34, "lower_mark_eV": -6.0, "upper_mark_eV": -1.4}}, "states_at_the_fermi_level_per_eV_per_atom": 1.21, "mean_states_per_eV_per_atom_in_ranges_from_the_fermi_level": {"−1.5 to 0 eV": 1.55, "−0.3 to 0 eV": 0.96, "0 to 0.3 eV": 1.07, "0 to 1.5 eV": 0.91}, "shares_at_the_fermi_level_percent": {"Ni 3d": 70, "V 3d": 12, "Pt 5d": 10, "the rest": 8}, "states_at_the_fermi_level_per_eV_per_atom_of_its_element": {"V 3d": 1.19, "Ni 3d": 1.36, "Pt 5d": 0.48}}, "structure": {"cell": {"a": 5.144, "b": 10.3, "c": 3.634}, "sites": [["V", "2a", 0, 0, 0], ["Ni", "2c", 0, 0.5, 0], ["Ni", "4g", 0.0027, 0.2453, 0], ["Ni", "4h", 0.2477, 0.6256, 0.5], ["Pt", "4h", 0.2498, 0.3758, 0.5]], "relaxed_in": "r²SCAN", "starting_structure": "a calculated one from the Alexandria database"}, "ground_state": {"method": "r²SCAN", "program": "our DFT code", "energy_above_hull_meV_per_atom": 27, "magnetic_order": "ferrimagnetic"}, "notes_on_the_results": {"notes": ["Within 1.5 eV of the Fermi level the density of states, per eV and atom and averaged over about 0.1 eV, is highest (2.15) at −1.30 eV. Within 1.5 eV of the Fermi level it is lowest (0.60) at +1.25 eV."]}, "run_times": {"this_property": ["Our DFT code, r²SCAN single point with density of states (16 atoms, 280 k-points, 1,638-point k-mesh for the density of states, spin-polarised): 3.2 min on 16 vCPUs (Intel Xeon)."]}}